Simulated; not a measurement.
{"series": "A molecule parts over two of the surface's atoms (the proton's relay: H₂O; the surface: GaAs(110), with one OH on each top Ga and one H on each top As; the atoms to which its halves are drawn: Ga and AsH)", "what_changes": "the etchant", "about": "These values are gathered from the members' own records, and the series may have further members that aren't given here. A pair of members is compared in the methods that have both. The methods disagree on it if two put it in opposite orders, each by more than any stated margin, and it's otherwise too close to tell if one is within that margin. Signs are counted likewise. A percentage is null where the mean size is within the margin. Agreement between methods doesn't show that they're right.", "quantities": [{"quantity": "the adsorption energy, in eV", "methods_and_checks": ["Plane-wave PAW DFT on slabs in the DFT code, with no zero-point terms. A learned potential proposed the structures, r²SCAN+rVV10 converged them, and any other method is a single point on those. This sort of step hasn't been checked against measurements. Where 17 saddles from the same search were set against experiments, mostly for small molecules on silicon and metals, r²SCAN+rVV10's energy from the gas was off by 0.38 eV on average (70% of their mean size), and too low in 16. RPBE has no dispersion term, so can put a state that dispersion binds, as it does a large adsorbed molecule, far too high. The methods' agreement is therefore also counted without it."], "members": [{"member": "HCl", "r²SCAN+rVV10": -1.18, "HSE06-D3(BJ)": -1.12, "rev-vdW-DF2": -1.1, "RPBE": -0.44, "ωB97M-V": -0.98}, {"member": "HF", "note": "In the surface after the step F97 lies 2.0 Å under As60, where it may not get directly from the gas.", "r²SCAN+rVV10": -1.42, "HSE06-D3(BJ)": -1.3, "rev-vdW-DF2": -1.31, "RPBE": -0.67, "ωB97M-V": -1.23}], "agreement": {"margin": 0.03, "all methods but RPBE": {"on_each_member's_sign": {"agree": 2, "disagree": 0}, "on_each_pair's_order": {"agree": 1, "disagree": 0}}, "all methods": {"on_each_member's_sign": {"agree": 2, "disagree": 0}, "on_each_pair's_order": {"agree": 1, "disagree": 0}}, "HSE06-D3(BJ) against r²SCAN+rVV10": {"on_each_member's_sign": {"agree": 2, "disagree": 0}, "on_each_pair's_order": {"agree": 1, "disagree": 0}, "mean_difference": 0.09, "mean_absolute_difference_as_percent_of_the_mean_size": 6.9, "mean_absolute_difference_in_changes_between_members_as_percent_of_their_mean_size": 25.0}, "rev-vdW-DF2 against r²SCAN+rVV10": {"on_each_member's_sign": {"agree": 2, "disagree": 0}, "on_each_pair's_order": {"agree": 1, "disagree": 0}, "mean_difference": 0.095, "mean_absolute_difference_as_percent_of_the_mean_size": 7.3, "mean_absolute_difference_in_changes_between_members_as_percent_of_their_mean_size": 12.5}, "ωB97M-V against r²SCAN+rVV10": {"on_each_member's_sign": {"agree": 2, "disagree": 0}, "on_each_pair's_order": {"agree": 1, "disagree": 0}, "mean_difference": 0.195, "mean_absolute_difference_as_percent_of_the_mean_size": 15.0, "mean_absolute_difference_in_changes_between_members_as_percent_of_their_mean_size": 4.2}, "RPBE against r²SCAN+rVV10": {"on_each_member's_sign": {"agree": 2, "disagree": 0}, "on_each_pair's_order": {"agree": 1, "disagree": 0}, "mean_difference": 0.745, "mean_absolute_difference_as_percent_of_the_mean_size": 57.3, "mean_absolute_difference_in_changes_between_members_as_percent_of_their_mean_size": 4.2}}}, {"quantity": "the reaction energy, in eV", "methods_and_checks": ["Plane-wave PAW DFT on slabs in the DFT code, with no zero-point terms. A learned potential proposed the structures, r²SCAN+rVV10 converged them, and any other method is a single point on those. This sort of step hasn't been checked against measurements. Where 17 saddles from the same search were set against experiments, mostly for small molecules on silicon and metals, r²SCAN+rVV10's energy from the gas was off by 0.38 eV on average (70% of their mean size), and too low in 16. RPBE has no dispersion term, so can put a state that dispersion binds, as it does a large adsorbed molecule, far too high. The methods' agreement is therefore also counted without it."], "members": [{"member": "HCl", "note": "It's to the lowest product found. The first search's product gives -0.19 eV in r²SCAN+rVV10. The lowest product also has Ga51–O61 formed, which its energy includes.", "r²SCAN+rVV10": -0.24, "HSE06-D3(BJ)": -0.11, "rev-vdW-DF2": -0.1, "RPBE": 0.67, "ωB97M-V": -0.17}, {"member": "HF", "note": "In the surface after the step F97 lies 2.0 Å under As60, where it may not get directly from the gas.", "r²SCAN+rVV10": -0.24, "HSE06-D3(BJ)": 0.11, "rev-vdW-DF2": -0.12, "RPBE": 0.24, "ωB97M-V": -0.14}], "agreement": {"margin": 0.03, "all methods but RPBE": {"on_each_member's_sign": {"agree": 1, "disagree": 1}, "on_each_pair's_order": {"agree": 0, "disagree": 0, "too_close_to_tell": 1}}, "all methods": {"on_each_member's_sign": {"agree": 0, "disagree": 2}, "on_each_pair's_order": {"agree": 0, "disagree": 1}}, "HSE06-D3(BJ) against r²SCAN+rVV10": {"on_each_member's_sign": {"agree": 1, "disagree": 1}, "on_each_pair's_order": {"agree": 0, "disagree": 0, "too_close_to_tell": 1}, "mean_difference": 0.24, "mean_absolute_difference_as_percent_of_the_mean_size": 100.0, "mean_absolute_difference_in_changes_between_members_as_percent_of_their_mean_size": null}, "rev-vdW-DF2 against r²SCAN+rVV10": {"on_each_member's_sign": {"agree": 2, "disagree": 0}, "on_each_pair's_order": {"agree": 0, "disagree": 0, "too_close_to_tell": 1}, "mean_difference": 0.13, "mean_absolute_difference_as_percent_of_the_mean_size": 54.2, "mean_absolute_difference_in_changes_between_members_as_percent_of_their_mean_size": null}, "ωB97M-V against r²SCAN+rVV10": {"on_each_member's_sign": {"agree": 2, "disagree": 0}, "on_each_pair's_order": {"agree": 0, "disagree": 0, "too_close_to_tell": 1}, "mean_difference": 0.085, "mean_absolute_difference_as_percent_of_the_mean_size": 35.4, "mean_absolute_difference_in_changes_between_members_as_percent_of_their_mean_size": null}, "RPBE against r²SCAN+rVV10": {"on_each_member's_sign": {"agree": 0, "disagree": 2}, "on_each_pair's_order": {"agree": 0, "disagree": 0, "too_close_to_tell": 1}, "mean_difference": 0.695, "mean_absolute_difference_as_percent_of_the_mean_size": 289.6, "mean_absolute_difference_in_changes_between_members_as_percent_of_their_mean_size": null}}}]}